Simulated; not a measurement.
{"formula": "La4NiCo3O12", "space_group": "P-1", "property": "a calculation that gave no result", "of": {"calculation": "a fit to the energies of spin orders", "settings": {"transition": "Curie"}}, "method": {"name": "a fit to the energies of spin orders, for the crystal as relaxed in r²SCAN+U (U = 2.4 eV on Ni and 2.3 eV on Co)", "program": "The DFT code for the ground state"}, "notes": ["The remaining notes are on the crystal's structure and ground state.", "In our tests on oxides, the gap in r²SCAN with a U missed measured ones by 0.5 eV on average, and was about as often too wide as too narrow.", "r²SCAN+U can choose the wrong magnetic order, or give one to a crystal that really has none."], "caution": "Some of these results are doubtful; see the notes after them.", "structure": {"cell": {"a": 5.421, "b": 5.471, "c": 7.757, "alpha": 89.96, "beta": 90.13, "gamma": 90.68}, "sites": [["La", "2i", 0.0172, 0.5003, 0.249], ["La", "2i", 0.4788, 0.9928, 0.7513], ["Ni", "1a", 0, 0, 0], ["Co", "1b", 0, 0, 0.5], ["Co", "1e", 0.5, 0.5, 0], ["Co", "1h", 0.5, 0.5, 0.5], ["O", "2i", 0.0058, 0.0637, 0.744], ["O", "2i", 0.2215, 0.7318, 0.5363], ["O", "2i", 0.2376, 0.7204, 0.9659], ["O", "2i", 0.2765, 0.2294, 0.4677], ["O", "2i", 0.277, 0.2402, 0.0364], ["O", "2i", 0.4946, 0.5662, 0.2435]], "relaxed_in": "r²SCAN+U (U = 2.4 eV on Ni and 2.3 eV on Co)", "starting_structure": "a guess, made by putting other elements into another crystal's structure, and relaxing or resizing it with learned potentials"}, "ground_state": {"method": "r²SCAN+U", "program": "dft", "energy_above_hull_meV_per_atom": 2, "magnetic_order": "ferromagnetic", "kind_of_order_is_decided_in_this_method": false}, "notes_on_the_results": {"notes": ["Those differ slightly, which adds to the error of any difference between the runs, and can by itself fail a check.", "The calculation in r²SCAN+U (U = 2.4 eV on Ni and 2.3 eV on Co) gave no ordering temperature. The couplings were to be fitted to the energies of collinear orders. 12 runs were made, in cells of up to 40 atoms, of which 7 are left out, for moments that changed their sizes or directions. The k-meshes have 48 to 90 points. That leaves too few to fix the couplings, so there are no values. Spins that turn over or change size with their order don't follow a Heisenberg model."]}, "run_times": {"this_calculation": ["r²SCAN+U single point, with its SCF unconverged (40 atoms, 48 k-points, spin-polarised): 6.8 min on 16 vCPUs (AMD EPYC).", "r²SCAN+U single point (40 atoms, 48 k-points, spin-polarised): 9.8 min on 32 vCPUs (AMD EPYC).", "r²SCAN+U single point, 11 runs (spin-polarised): from 18 s (20 atoms, 90 k-points) to 2.2 min (40 atoms, 48 k-points) on 16 vCPUs (AMD EPYC), summing to 14 min.", "Together these used 11 vCPU-hours."]}}